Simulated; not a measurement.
{"formula": "PaTiO4Cl", "space_group": "C2/m", "property": "spin–orbit splittings at the band edges", "method": {"name": "r²SCAN with spin–orbit coupling", "program": "dft", "known_error": "In our tests on 11 semiconductors with no atom heavier than tellurium, r²SCAN's split-off energies were typically 5% under the measured ones (in Carrier and Wei, arXiv:cond-mat/0403409), while its gaps are usually too narrow, and its spin splittings have had only one test against measurement (Sakano et al., arXiv:1205.3005)."}, "notes": ["The bands, and so the gap, were made self-consistent with spin–orbit coupling, with no atom moved.", "The crystal has an inversion, which with time reversal keeps every level twofold, so no band's spins are split.", "Coordinates of k are in the reciprocal axes of the conventional cell.", "The remaining notes are on the crystal's structure and ground state.", "Few compounds of Pa have been made, so a missing competing phase is likelier than usual.", "Where empty 5f levels set the gap, that in r²SCAN can be far narrower than a hybrid functional's, and we haven't tested it against measurement.", "With spin–orbit coupling a gap in r²SCAN is usually too narrow, so it needn't be nearer the real one than the gap without."], "structure": {"cell": {"a": 10.31, "b": 6.973, "c": 6.856, "beta": 107.85}, "sites": [["Pa", "4i", 0.2399, 0, 0.1308], ["Ti", "4i", 0.3634, 0, 0.726], ["O", "4i", 0.2897, 0, 0.4532], ["O", "4i", 0.4533, 0, 0.2014], ["O", "8j", 0.2037, 0.3073, 0.1487], ["Cl", "4i", 0.0106, 0, 0.7706]], "relaxed_in": "r²SCAN", "starting_structure": "a calculated one from the Alexandria database"}, "values": {"r²SCAN_gap_without_the_coupling_eV": 2.9, "r²SCAN_gap_with_the_coupling_eV": 2.79, "valence_top_at": "Γ", "conduction_bottom_at": "zone-boundary point k = (0, 0, 0.5)", "valence_spin_splitting_meV": 0, "valence_spin_splitting_coefficient_α_eV_Å": 0, "conduction_spin_splitting_meV": 0, "conduction_spin_splitting_coefficient_α_eV_Å": 0}, "ground_state": {"method": "r²SCAN", "program": "dft", "energy_above_hull_meV_per_atom": 61, "magnetic_order": "none"}, "notes_on_the_results": {"notes": ["Without the coupling, neither edge is a threefold level that lies clear of the other bands, so no split-off energy is given."]}, "run_times": {"this_property": ["r²SCAN+SOC single point with band energies (14 atoms, 48 k-points, with a search for the band edges over many further k-points): 26 s on 16 vCPUs (Intel Xeon)."]}}